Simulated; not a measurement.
{"formula": "W2OF8", "space_group": "P2/c", "property": "refractive index and optical absorption", "method": {"name": "r²SCAN+U+rVV10 by independent particles, moved to HSE06's gap, without excitons, local fields, phonons or spin–orbit coupling", "program": "dft", "known_error": "We have no test on magnets, and in our tests on 54 other crystals with direct gaps over 1.2 eV, it missed the refractive index measured below the gap by 3% on average."}, "notes": ["In a magnet one shift for all transitions is crude, and those within an ion's own shell, which colour many such crystals, are missing. Local fields would lower the index and the absorption most for light polarised perpendicular to its chains. If p, d or f levels of W form a band edge, spin–orbit coupling mixes them, which can brighten a weak or forbidden transition, though not one that parity forbids, and can shrink the spread between polarisations.", "Spin–orbit coupling, which is left out, may change the gap and this spectrum.", "The onsets share the error of HSE06's gap. In our one test on a magnet of a 4d or 5d metal HSE06's gap was about 2 eV wider than the measured one, and in 44 magnetic insulators of 3d metals it missed by 0.7 eV on average.", "The remaining notes are on the crystal's structure and ground state.", "The magnetic orders were compared without spin–orbit coupling, which is strong on W, and can change which is lowest.", "r²SCAN+U+rVV10 can choose the wrong magnetic order, or give one to a crystal that really has none."], "caution": "Some of these results are doubtful; see the notes after them.", "values": {"refractive_index_at_long_wavelengths": 1.88, "electronic_permittivity": 3.54, "refractive_index_at_589_nm": 2.22, "refractive_index_at_589_nm_by_polarisation": {"nearly perpendicular to the ab plane": 1.72, "along b": 1.97, "at 7° from a": 2.82}, "birefringence_at_long_wavelengths": 0.481, "birefringence_at_589_nm": 1.103, "abbe_number": null, "onset_of_direct_absorption_at_1_per_μm_eV": 2.08, "onset_above_band_gap_eV": 0.01, "onset_of_direct_absorption_at_10_per_μm_eV": 2.5, "direct_absorption_at_589_nm_per_μm": 1.4, "efficiency_of_an_ideal_solar_cell_0.5_μm_thick_by_direct_absorption_percent": 16.3}, "structure": {"cell": {"a": 8.161, "b": 4.956, "c": 15.632, "beta": 108.61}, "sites": [["W", "4g", 0.0104, 0.0553, 0.1544], ["W", "4g", 0.4052, 0.2386, 0.6195], ["O", "4g", 0.2046, 0.0955, 0.6185], ["F", "2e", 0, 0.7675, 0.25], ["F", "2f", 0.5, 0.9088, 0.25], ["F", "4g", 0.0271, 0.3859, 0.1016], ["F", "4g", 0.152, 0.1181, 0.9411], ["F", "4g", 0.1627, 0.1863, 0.2796], ["F", "4g", 0.3381, 0.3866, 0.5076], ["F", "4g", 0.3669, 0.5496, 0.6757], ["F", "4g", 0.365, 0.3569, 0.8488], ["F", "4g", 0.4883, 0.0776, 0.0862]], "relaxed_in": "r²SCAN+U+rVV10 (U = 3 eV on W)", "starting_structure": "a calculated one from the Materials Project"}, "ground_state": {"method": "r²SCAN+U+rVV10", "program": "dft", "energy_above_hull_meV_per_atom": 55, "magnetic_order": "antiferromagnetic"}, "notes_on_the_results": {"notes": ["Every transition is moved up by 0.04 eV, which makes the least direct gap 2.07 eV, as in HSE06. That is also its band gap.", "The transition across r²SCAN+U+rVV10's least direct gap is weak: its Kane energy 2|p|²/m is 0.01 eV, as a mean over polarisations. Several states lie at each end, and the Kane energy is summed over those at one end. The first transition at that point whose mean Kane energy is 1 eV or more lies 0.63 eV higher.", "Some polarisation reaches 1 per μm at 2.07 eV, and at 2.77 eV all of them do, a spread of 0.70 eV. The first polarisation lies along a and the last nearly perpendicular to the ab plane, 83° apart. In between, the strongest absorption falls back to 0.45 per μm, at 2.40 eV.", "Up to 9 eV, the mean ε₂, smoothed by 0.1 eV, has peaks of 6.9 at 2.7 eV, 0.12 at 3.7 eV and 4.7 at 6.3 eV.", "Light of 589 nm lies above the direct gap, so the index there is the real part of a complex one, which we haven't tested and which can change fast with the wavelength. The mean index rises by 0.6787 from 656 to 486 nm, for an Abbe number of 1.8, which doesn't count, since the crystal absorbs at or near those wavelengths.", "Sunlight (AM1.5G) offers 13.0 mA/cm² above the band gap of 2.07 eV, of which a film 500 nm thick on a mirror, with no reflection at its front, absorbs 10.0. With only the radiative loss of a perfect absorber with that gap, a film's efficiency would be 16.3%.", "The remaining notes are on the crystal's structure and ground state.", "The crystal's relaxation moved far from the starting structure.", "A U works against bonds between atoms of Mo or W, and favours moments in their place. In this crystal, atoms of Mo or W have moments, and their polyhedra share edges or faces. Not all such neighbours really bond. But if these do, their moments, their couplings and the gap may be false, and a form with shorter bonds may be more stable. An oxide may also seem much more stable than it is: of 36 with such moments, the U lowered the energy above the hull in 28, and by over 100 meV per atom in 11.", "The ground state's band edges weren't searched for again with spin–orbit coupling, so its gap with that may be too wide.", "The gap in r²SCAN+U+rVV10 may be too narrow, but a U on Mo or W can also open a gap in a crystal that is really a metal."]}, "run_times": {"this_property": ["HSE06 single point, 2 runs (88 atoms, 4 k-points, spin-polarised): 1.9 min each on 32 vCPUs (Intel Xeon).", "PBEsol+U single point, 2 runs (88 atoms, 4 k-points, spin-polarised): 14 to 17 s each on 16 vCPUs (Intel Xeon).", "PBEsol+U search for the lowest filling of the orbitals (88 atoms, 4 k-points, spin-polarised, light settings): 12 min on 16 vCPUs (Intel Xeon).", "r²SCAN+U+rVV10 single point with independent-particle optics (88 atoms, 36 k-points, 697 bands, k·p interpolation between the k-points, spin-polarised): 8.1 min on 16 vCPUs (Intel Xeon).", "r²SCAN+U+rVV10 single point with independent-particle optics (88 atoms, 36 k-points, 1 k-point for the optics, 202 empty bands, spin-polarised): 17 min on 16 vCPUs (Intel Xeon).", "Together these used 12 vCPU-hours."]}}